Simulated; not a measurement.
{"formula": "Ca2AgWO6", "space_group": "P2_1/c", "property": "refractive index and optical absorption", "method": {"name": "r²SCAN by independent particles, moved to HSE06's gap, without excitons, local fields, phonons or spin–orbit coupling", "program": "dft", "known_error": "We have no test on magnets, and in our tests on 54 other crystals with direct gaps over 1.2 eV, it missed the refractive index measured below the gap by 3% on average."}, "notes": ["The onsets share the error of HSE06's gap. We have no test on such magnets, and in our tests on 44 magnetic insulators of 3d metals HSE06 missed the measured gap by 0.7 eV on average.", "The remaining notes are on the crystal's structure and ground state.", "r²SCAN can choose the wrong magnetic order, or give one to a crystal that really has none."], "caution": "Some of these results are doubtful; see the notes after them.", "structure": {"cell": {"a": 5.573, "b": 5.919, "c": 9.352, "beta": 125.61}, "sites": [["Ag", "2a", 0, 0, 0], ["Ca", "4e", 0.2324, 0.0663, 0.7465], ["W", "2d", 0.5, 0, 0.5], ["O", "4e", 0.1633, 0.1629, 0.4503], ["O", "4e", 0.2802, 0.7258, 0.4327], ["O", "4e", 0.3761, 0.0532, 0.2604]], "relaxed_in": "r²SCAN", "starting_structure": "a calculated one from the Materials Project"}, "values": {"refractive_index_at_long_wavelengths": 2.66, "electronic_permittivity": 7.05, "refractive_index_at_589_nm": 2.18, "refractive_index_at_589_nm_by_polarisation": {"at 12° from c": 2.05, "along b": 2.24, "at 47° from a": 2.28}, "birefringence_at_long_wavelengths": 0.309, "birefringence_at_589_nm": 0.23, "abbe_number": null, "onset_of_direct_absorption_at_1_per_μm_eV": 1.64, "onset_above_band_gap_eV": 0.1, "onset_of_direct_absorption_at_10_per_μm_eV": 1.69, "direct_absorption_at_589_nm_per_μm": 31, "efficiency_of_an_ideal_solar_cell_0.5_μm_thick_by_direct_absorption_percent": 27.9}, "ground_state": {"method": "r²SCAN", "program": "dft", "energy_above_hull_meV_per_atom": 77, "magnetic_order": "antiferromagnetic"}, "notes_on_the_results": {"notes": ["Every transition is moved up by 1.18 eV, which makes the least direct gap 1.60 eV, as in HSE06. The band gap in HSE06 is 1.53 eV, and without phonons nothing is absorbed between the two.", "The transition across r²SCAN's least direct gap is forbidden or nearly so: its Kane energy 2|p|²/m is under 0.01 eV. No transition at that point up to 3.0 eV higher has a mean Kane energy of 1 eV. But absorption is strong just above that gap, so the transition across the least direct gap doesn't describe the edge.", "The polarisations' onsets lie close together: their spread, from where one reaches 1 per μm to where all do, is 0.02 eV.", "Up to 9 eV, the mean ε₂, smoothed by 0.1 eV, has 5 peaks, of which the lowest in energy and the most prominent are 9.4 at 1.9 eV, 6.8 at 2.9 eV, 3.5 at 4.7 eV and 6.3 at 6.3 eV.", "Light of 589 nm lies above the direct gap, so the index there is the real part of a complex one, which we haven't tested and which can change fast with the wavelength. The mean index doesn't rise from 656 nm to 486, where it is 3.62 and 2.68, so it has no Abbe number.", "Sunlight (AM1.5G) offers 27.9 mA/cm² above the band gap of 1.53 eV, of which a film 500 nm thick on a mirror, with no reflection at its front, absorbs 24.6 by direct transitions. With only the radiative loss of a perfect absorber with that gap, a film's efficiency would be 27.9%. That is as uncertain as the absorption near the edge.", "The shift exceeds the gap that it corrects, so the strength of the absorption near the edge is uncertain. Where that absorption is strong, the index is uncertain too, even at long wavelengths. In a magnet one shift for all transitions is crude, and those within an ion's own shell, which colour many such crystals, are missing. If p, d or f levels of W form a band edge, spin–orbit coupling mixes them, which can brighten a weak or forbidden transition, though not one that parity forbids.", "The remaining notes are on the crystal's structure and ground state.", "Learned potentials relaxed some other structures of this formula and put them higher, and DFT didn't calculate them, so one may still be lower.", "Without a U, the gap in r²SCAN of a compound with moments on an open d shell can be several times too narrow."]}, "run_times": {"this_property": ["HSE06 single point with band energies (40 atoms, 18 k-points, bands at 11 k-points, spin-polarised): 89 s on 32 vCPUs (AMD EPYC).", "r²SCAN single point with independent-particle optics (40 atoms, 200 k-points, 100-point k-mesh for the optics, 350 bands, k·p interpolation between the k-points, spin-polarised): 3.9 min on 16 vCPUs (AMD EPYC).", "r²SCAN single point with independent-particle optics (40 atoms, 200 k-points, 1 k-point for the optics, 106 empty bands, spin-polarised): 3.3 min on 16 vCPUs (AMD EPYC).", "Together these used 2.7 vCPU-hours."]}}